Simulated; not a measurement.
{"material": "amorphous Sn₅₇In₂₀Ga₁₄Al₉ oxide", "nominal_atomic_percent": {"Al": 3.23, "Ga": 5.03, "In": 7.18, "O": 64.09, "Sn": 20.47}, "how_its_cells_were_made": "The learned potential PET-MAD-S 1.6 cooled 6 melts of about 103 atoms (starting temperature 3200 to 3900 K) at 70 to 86 K/ps, with its pressure corrected to DFT's, to 45% of their starting temperature, and then to 300 K in a few ps. VASP, in r²SCAN+rVV10 without spin, then relaxed each glass's atoms and volume at 0 K. Springs kept the hot anions from pairing. So fast a quench leaves more disorder than a real glass has, and the composition may really crystallise or unmix.", "cells": 6, "density": {"method": "The volume that VASP's r²SCAN+rVV10 gave after the learned potential's quench.", "known_error": "It was 4% from the measured density (root mean square) in 45 oxide glasses and dense films.", "g_per_cm3": 6.3}, "thermal_conductivity": {"method": "Calculated by the harmonic theory of Allen and Feldman, in r²SCAN+rVV10 without spin, by our plane-wave PAW DFT code. That relaxed each cell's atoms again at its volume, to 0.003 eV/Å, and found its force constants by perturbation theory, at 500 eV and Γ. They were interpolated to 4×4×4 wavevectors, with the long-ranged forces of the Born charges. A mode's diffusivity sums its couplings to the others by the heat flux, and we gave that sum's delta function a Gaussian's standard deviation of 1.1 meV, which is four spacings of the lower half of the modes. The modes have Bose–Einstein statistics, and the structure is frozen at every temperature. Anharmonicity, the long free paths of sound waves, any electrons' heat and a film's interfaces are left out.", "known_error": "It usually reads low, and it failed its check on films. For about 55 bulk oxide glasses at room temperature, it gave a median 0.8 of the measured value, and 0.65 to 1.1 for eight in ten. About a quarter of those were measured as diffusivities, which we multiplied by our own heat capacities. For 19 oxide and nitride films the median was 0.8 too, but that range was 0.5 to 1.6, and it predicted the changes between one laboratory's films no better than assuming none. In–Zn and In–Ga–Zn oxides read 0.45 to 0.75, and no oxide of Hf or Zr could be checked. Other temperatures are nearly unchecked, and the cold values can be much lower still, as Si₃N₄'s was at 100 K.", "numerical_tests": "In tests on three to fourteen oxide cells each, other k-points, a higher cutoff or HSE06 moved the value at 300 K by under 2%. Twice the atoms moved Al₂O₃'s by 2%, and SiO₂'s by −1 ± 8%. VASP's force constants, with our own sum, agreed within 3% in two cells.", "at_300_k_w_per_m_k": 0.808, "its_standard_error_over_the_cells": 0.02, "by_cell_at_300_k_w_per_m_k": {"1": 0.739, "2": 0.786, "3": 0.887, "4": 0.789, "5": 0.837, "6": 0.812}, "thermal_diffusivity_at_300_k_mm2_per_s": 0.324, "by_temperature_w_per_m_k": {"100 K": 0.423, "150 K": 0.573, "200 K": 0.679, "250 K": 0.755, "300 K": 0.808, "400 K": 0.874, "500 K": 0.911, "600 K": 0.933}}, "minimum_thermal_conductivity": {"method": "Cahill and Pohl's formula, for comparison, with the speeds of sound from Voigt's averages of VASP's r²SCAN+rVV10 elastic constants. For those a learned potential proposed how the ions follow a strain.", "known_error": "For about 75 oxides and nitrides, the value at 300 K was a median 1.0 times the measured one, and 0.7 to 1.6 for eight in ten. Such cells' Young's moduli average about a fifth under the measured ones, so the speeds are probably a tenth low.", "longitudinal_and_transverse_speeds_km_per_s": [5.3, 2.76], "at_300_k_w_per_m_k": 0.99, "at_high_temperature_w_per_m_k": 1.1}, "thermodynamics": {"method": "Our harmonic sums over the same r²SCAN+rVV10 modes of our DFT code, at constant volume.", "known_error": "They weren't checked against measurements. They leave out anharmonicity, expansion, the glass transition and the configurational entropy.", "heat_capacity_j_per_g_k": {"100 K": 0.162, "150 K": 0.245, "200 K": 0.31, "250 K": 0.36, "300 K": 0.396, "400 K": 0.443, "500 K": 0.47, "600 K": 0.486}, "vibrational_entropy_at_300_k_j_per_k_and_mole_of_atoms": 19.4, "zero_point_energy_mev_per_atom": 69.4}, "vibrations": {"method": "Our sums over the same harmonic r²SCAN+rVV10 modes and Allen–Feldman diffusivities of our DFT code, with the cells pooled. A participation ratio is 1 where all atoms share a mode's energy equally.", "known_error": "They weren't checked against measurements. In four cells of various glasses, VASP's wavenumbers agreed within about 5 cm⁻¹ (root mean square). So small a cell describes the lowest band poorly, and overstates a localised mode's participation ratio.", "columns": ["per cent of the modes", "their mean diffusivity in mm²/s", "per cent of the conductivity at 300 K", "their mean participation ratio at Γ", "per cent of the infrared intensity at Γ, by the Born charges of every cell"], "by_wavenumber_per_cm": {"0 to 50": [1.4, 0.941, 5.3, 0.13, 0.1], "50 to 100": [6.8, 0.518, 14.3, 0.24, 0.8], "100 to 150": [9.8, 0.432, 16.9, 0.3, 1.7], "150 to 200": [9.5, 0.395, 14.6, 0.36, 3.9], "200 to 250": [9.1, 0.322, 11.0, 0.4, 6.2], "250 to 300": [7.8, 0.264, 7.4, 0.39, 8.0], "300 to 350": [6.6, 0.229, 5.1, 0.35, 7.6], "350 to 400": [6.0, 0.213, 4.0, 0.29, 9.4], "400 to 450": [6.3, 0.222, 4.1, 0.28, 10.2], "450 to 500": [6.2, 0.256, 4.3, 0.29, 13.7], "500 to 550": [6.1, 0.27, 4.1, 0.27, 10.0], "550 to 600": [5.8, 0.252, 3.3, 0.26, 8.3], "600 to 650": [5.3, 0.226, 2.5, 0.23, 7.2], "650 to 700": [4.9, 0.196, 1.7, 0.19, 5.4], "700 to 750": [4.3, 0.138, 1.0, 0.14, 3.2], "750 to 800": [2.4, 0.087, 0.3, 0.07, 2.2], "800 to 850": [1.3, 0.049, 0.1, 0.04, 1.2], "850 to 900": [0.4, 0.012, 0.0, 0.02, 0.5], "900 to 950": [0.1, 0.006, 0.0, 0.02, 0.2], "950 to 1000": [0.1, 0.016, 0.0, 0.02, 0.2]}}, "dielectric_response": {"method": "Perturbation theory in r²SCAN+rVV10 by our DFT code, on a shifted 2×2×2 mesh, with the ions' part from the harmonic modes at Γ. One soft mode can dominate that part in a cell, so these are medians over every cell.", "known_error": "These weren't themselves checked against measurements. In 356 oxide cells both constants were a median 2% above those of a method in VASP, whose static constant erred by about 25% against measured oxides. That one was 1.6 to 1.8 times too high for five of nine films with much La or Zr, and only 0.4 to 0.6 of the four highest measured constants, those of Nb₂O₅, SrTa₂O₆, LaLuO₃ and a bismuth borate.", "electronic_dielectric_constant": 4.17, "static_dielectric_constant": 14.1, "mean_born_charges_e": {"Al": 3.0, "Ga": 3.07, "In": 3.35, "O": -2.06, "Sn": 4.06}}, "run_times": ["r²SCAN+rVV10 relaxation, perturbation theory with a field and Allen–Feldman sums in our DFT code, 6 runs (103 atoms): 529 to 733 s each on 16 vCPUs (AMD EPYC)."]}